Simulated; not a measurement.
{"formula": "Ca2AgNpO6", "space_group": "C2/m", "property": "magnetic ground state among collinear orders", "method": {"name": "r²SCAN", "program": "dft", "known_error": "On compounds of Ce, Yb and the actinides in our tests, it told rightly whether a magnet has a net moment or is an antiferromagnet in 29 of 41, and gave moments to 30 of 43 that have no magnetic order."}, "notes": ["The moments are spins alone, and a site's is that within a sphere whose radius is about 0.4 of its atom's shortest bond.", "A label such as O1 counts that element's sites, in the structure's order.", "The values with spin–orbit coupling rest on a further run, with no atom moved and the spins started along c. All the others leave it out. A small change in an actinide's spin doesn't show that the coupling matters little.", "A partly filled 5f shell has several states in r²SCAN, and a calculation can end in one that is up to 0.1 eV per atom above the lowest, with another gap and another ranking of the magnetic orders.", "The moments on neptunium are the spins alone, without the orbital moment, which opposes the spin and is usually as large or larger. The real moments on neptunium, and their order, may be quite different, or they may vanish.", "r²SCAN puts the filled 5f levels of neptunium too high and the empty ones too low, so the real gap may be much wider than r²SCAN's, as it was by 1.5 to 2 eV in our tests of three dioxides."], "caution": "Some of these results are doubtful; see the notes after them.", "structure": {"cell": {"a": 10.747, "b": 5.675, "c": 5.515, "beta": 120.28}, "sites": [["Ag", "2a", 0, 0, 0], ["Ca", "4i", 0.2509, 0, 0.802], ["Np", "2d", 0, 0.5, 0.5], ["O", "4i", 0.3094, 0, 0.4581], ["O", "8j", 0.0854, 0.2502, 0.833]], "relaxed_in": "r²SCAN", "starting_structure": "a calculated one from the Alexandria database"}, "values": {"magnetic_order": "antiferromagnetic", "kind_of_order_is_decided_in_this_method": true, "net_moment_μB_per_formula_unit": 0.0, "site_moments_μB": {"Ag": [0.37, -0.37], "Np": [0.95, -0.95], "O1": [0.04, -0.04], "O2": [0.13, -0.13, 0.06, -0.06]}, "with_spin_orbit": {"sizes_of_spin_moments_μB": {"Ag": 0.37, "Np": 0.88}}, "without_it_on_the_same_k_points": {"sizes_of_spin_moments_μB": {"Ag": 0.37, "Np": 0.95}}, "list_of_orders": [{"order": "the ground state's order (spins opposed in half of the Ag–Np pairs at 3.97 Å, all at 4.60 Å and half of the Ag–Ag pairs at 6.05 Å)", "energy_meV_per_magnetic_atom": -7.3}, {"order": "spins opposed in half of the Ag–Np pairs at 3.97 Å, none at 4.60 Å and half of the Ag–Ag pairs at 6.05 Å", "energy_meV_per_magnetic_atom": -6.8}, {"order": "spins opposed in none of the Ag–Np pairs at 3.97 Å, all at 4.60 Å and all of the Ag–Ag pairs at 6.05 Å", "energy_meV_per_magnetic_atom": -0.6}, {"order": "parallel spins", "energy_meV_per_magnetic_atom": 0}, {"order": "Ag opposed to Np (spins opposed in all of the Ag–Np pairs at 3.97 Å, all at 4.60 Å and none of the Ag–Ag pairs at 6.05 Å)", "energy_meV_per_magnetic_atom": 28}]}, "ground_state": {"method": "r²SCAN", "program": "dft", "energy_above_hull_meV_per_atom": 58}, "notes_on_the_results": {"notes": ["By their coarse meshes of k-points, the list's energies can be several meV off.", "Spins are opposed in half of the Ag–Np pairs at 3.96 Å and in all at 4.64 Å. The spins form alternating (111) layers, 3.0 Å apart.", "This is the lowest state found from ten collinear starts. The list's distances and energies, per Ag or Np atom, are from rougher runs with fewer k-points, on the structure relaxed from parallel spins. With the two compared states relaxed and with the full k-points, this state lies 9.1 meV per Ag or Np atom below parallel spins. The list leaves out further states, from +4.5 up. In the list, the state at +28 is a metal."]}}